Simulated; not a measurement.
{"formula": "ZrNb2Ru3", "space_group": "P4/mmm", "property": "relaxed structure and formation energy", "method": {"name": "r²SCAN", "program": "dft", "known_error": "On alloys and other crystals with few anions or none in our tests, it missed measured formation enthalpies by 0.05 eV per atom and volumes by 1.5% on average. Its competing phases and elements may have used any of our builds. Put on one zero, their energies agreed within 0.13 meV per atom in nine of ten, but about one magnetic run in fifty ended in another state."}, "notes": ["A learned potential took the relaxation's first steps, and DFT finished it. No distortion of lower symmetry was looked for, except any that an order of spins or orbitals brings, so the crystal may be unstable against one.", "The hull is built from a list of measured and predicted phases of these elements, in the same method. Most of those were relaxed by a learned potential and then loosely by DFT, which in a few left the potential's cell as it was.", "In our tests the cohesive energies of 22 transition metals missed by 0.4 eV per atom on average, and a compound carries its elements' errors in proportion.", "The states at the Fermi level are averaged over about 0.1 eV.", "A label such as Ru1 counts that element's sites, in the structure's order.", "The formation energy is relative to ω-Zr (lower in r²SCAN than its usual form), bcc Nb and hcp Ru.", "Our list of phases has no other structure of this formula, so none was compared.", "The calculation leaves out spin–orbit coupling, which is strong on Ru, and can change or remove the moments, and with them the order and any gap."], "caution": "Some of these results are doubtful; see the notes after them.", "values": {"formation_energy_eV_per_atom": -0.374, "energy_above_hull_meV_per_atom": 72, "cohesive_energy_eV_per_atom": 6.61, "band_gap_eV": 0.0, "states_at_fermi_level_per_eV_per_atom": 0.91, "unenhanced_sommerfeld_coefficient_mJ_per_K2_per_mol_of_atoms": 2.14, "density_g_per_cm3": 9.84, "volume_Å3_per_atom": 16.31, "magnetic_order": "ferromagnetic", "kind_of_order_is_decided_in_this_method": true, "net_moment_μB_per_formula_unit": 0.87, "dimensions_of_bonding": 3, "is_polar": false, "nearest_neighbours_Å": {"Nb–Ru": 2.73, "Zr–Ru": 2.83}, "neighbours": {"Zr": "8 Ru at 2.83 Å, 4 Zr at 3.18 Å and 2 Nb at 3.27 Å", "Nb": "8 Ru (4 at 2.73 and 4 at 2.75 Å), 5 Nb (1 at 3.17 and 4 at 3.18 Å) and 1 Zr at 3.27 Å", "Ru1": "8 Nb at 2.75 Å and 6 Ru (2 at 3.14 and 4 at 3.18 Å)", "Ru2": "4 Nb at 2.73 Å, 4 Zr at 2.83 Å and 5 Ru (1 at 3.14 and 4 at 3.18 Å)"}, "lowest_mixture_of_other_formulas": [{"formula": "NbRu", "space_group": "Immm", "share_of_atoms": 0.667, "formation_energy_eV_per_atom": -0.309, "structure_is_by_analogy": true}, {"formula": "ZrRu", "space_group": "Pm-3m", "share_of_atoms": 0.333, "formation_energy_eV_per_atom": -0.72, "structure_is_from": "the Materials Project"}], "energy_above_that_mixture_meV_per_atom": 72}, "structure": {"cell": {"a": 3.175, "c": 9.707}, "sites": [["Zr", "1a", 0, 0, 0], ["Nb", "2g", 0, 0, 0.3366], ["Ru", "1d", 0.5, 0.5, 0.5], ["Ru", "2h", 0.5, 0.5, 0.1766]], "relaxed_in": "r²SCAN", "before_relaxation": {"source": "a calculated one from the Alexandria database", "space_group": "P4/mmm", "cell": {"a": 3.126, "c": 10.196}, "sites": [["Zr", "1a", 0, 0, 0], ["Nb", "2g", 0, 0, 0.335], ["Ru", "1d", 0.5, 0.5, 0.5], ["Ru", "2h", 0.5, 0.5, 0.1795]]}}, "notes_on_the_results": {"notes": ["DFT often gives a metal weak moments that the real one lacks, so this one's may not be real."]}, "run_times": {"relaxation_and_ground_state": ["The learned potential PET-MAD, first guess at the structure, which DFT may not use (6 atoms): 13 s on 4 vCPUs (AMD EPYC).", "r²SCAN single point, 15 runs: from 5 s (6 atoms, 324 k-points, light settings) to 69 s (12 atoms, 200 k-points, spin-polarised, light settings) on 4 vCPUs (AMD EPYC), summing to 5.4 min.", "r²SCAN single point (24 atoms, 96 k-points, spin-polarised, light settings): 39 s on 16 vCPUs (AMD EPYC).", "r²SCAN relaxation, 3 runs (6 atoms, spin-polarised): from 12 s (384 k-points, 7 steps) to 32 s (392 k-points, 11 steps) on 16 vCPUs (AMD EPYC), summing to 67 s.", "r²SCAN single point, 3 runs (12 atoms, spin-polarised, light settings): from 49 s (200 k-points) to 6.3 min (192 k-points) on 4 vCPUs (AMD EPYC), summing to 8.6 min.", "r²SCAN single point with band energies (6 atoms, 968 k-points, bands at 234 k-points, spin-polarised): 12 s on 16 vCPUs (AMD EPYC).", "Together these used 89 vCPU-minutes."]}}